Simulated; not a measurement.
{"formula": "ZnSiN2", "space_group": "Pna2_1", "property": "lattice thermal conductivity", "of": {"temperature_K": 600}, "method": {"name": "the phonons' Boltzmann equation with three-phonon, four-phonon and isotope scattering, and wave-like tunnelling between branches, on forces from r²SCAN", "program": "The DFT code, phono3py 4.13 and FourPhonon 1.3, with our own scripts for the force constants", "known_error": "In our test of r²SCAN near 300 K on 44 crystals that are bonded in three dimensions, it lay typically 13% above single crystals' measured values and 50% above polycrystals', and one in ten was off by a factor of 2."}, "notes": ["The crystal is taken as perfectly ordered, and any mixing of its elements on one kind of site, as in a solid solution, would usually lower the conductivity, and greatly if their masses differ widely.", "The conductivity is a mean over directions, for the perfect lattice as it is at 0 K, whether or not that survives to this temperature.", "The force constants were fitted to the forces in 86 randomly displaced supercells, with Born charges found by perturbation theory with r²SCAN.", "The strongest bonds set the cubic forces' share, which says little of a loosely held atom.", "The carriers' medians are weighted by the heat that each mode carries, and that of the free path needn't be the product of the other two. These medians follow whichever modes still carry the heat, so more scattering can raise them.", "Branches are counted from the lowest at each wavevector.", "The phonons' mesh has 441 wavevectors, and a listed mode's share of the heat is that of all its equivalent wavevectors together. The modes nearest Γ also stand for the longer waves that the mesh misses, so their shares, and those of the lowest frequencies, depend on the mesh.", "Tunnelling between branches is in the conductivity, and is left out of the shares of the heat and of the medians. Tunnelling isn't calculated again for any figure in grains, with one isotope or without four-phonon scattering.", "The grains' walls are taken to scatter every phonon.", "Wavevectors q are in the reciprocal axes of the conventional cell.", "The remaining notes are on the crystal's structure and ground state.", "The gap in r²SCAN is typically 20 to 30% too narrow, by our tests."], "structure": {"cell": {"a": 5.235, "b": 6.254, "c": 5.022}, "sites": [["Zn", "4a", 0.0837, 0.1245, 0], ["Si", "4a", 0.0727, 0.6251, 0.0009], ["N", "4a", 0.0555, 0.5988, 0.3468], ["N", "4a", 0.1077, 0.1519, 0.4055]], "relaxed_in": "r²SCAN", "starting_structure": "a calculated one from the Materials Project"}, "values": {"conductivity_W_per_m_K": 21, "conductivity_by_axis_W_per_m_K": {"a": 20, "b": 21, "c": 23}, "isotopically_pure_conductivity_W_per_m_K": 22, "conductivity_in_100_nm_grains_W_per_m_K": 7.3, "lattice_thermal_diffusivity_mm2_per_s": 6.1, "isochoric_heat_capacity_MJ_per_m3_K": 3.5, "heat_carriers": {"median_free_path_nm": 240, "median_speed_km_per_s": 4.7, "median_lifetime_ps": 42, "percent_of_heat_capacity_that_carries_half_the_heat": 0.25}, "frequency_below_which_heat_is_carried_cm-1": {"50%": 70, "90%": 128}, "percent_of_heat_by_frequency_cm-1": {"0 to 50": 23, "50 to 100": 56, "100 to 150": 13, "150 to 200": 2, "200 to 250": 0, "250 to 300": 0, "300 to 350": 1, "over 350": 5}, "percent_of_heat_by_branch": {"1": 40, "2": 31, "3": 21, "4": 0, "5": 0, "6": 0, "7 to 48": 7}, "modes_that_carry_the_most_heat": [{"branch": 1, "at": "q = (0, 0, 1/9)", "equivalent_wavevectors": 2, "frequency_cm-1": 32, "speed_km_per_s": 4.3, "lifetime_ps": 320, "percent_of_heat": 5.3}, {"branch": 2, "at": "q = (0, 0, 1/9)", "equivalent_wavevectors": 2, "frequency_cm-1": 36, "speed_km_per_s": 4.7, "lifetime_ps": 230, "percent_of_heat": 4.5}, {"branch": 1, "at": "q = (0, 1/7, 1/9)", "equivalent_wavevectors": 4, "frequency_cm-1": 51, "speed_km_per_s": 4.8, "lifetime_ps": 100, "percent_of_heat": 3.9}, {"branch": 2, "at": "q = (1/7, 0, 0)", "equivalent_wavevectors": 2, "frequency_cm-1": 47, "speed_km_per_s": 4.9, "lifetime_ps": 130, "percent_of_heat": 3.8}, {"branch": 1, "at": "q = (1/7, 1/7, 1/9)", "equivalent_wavevectors": 8, "frequency_cm-1": 66, "speed_km_per_s": 4.5, "lifetime_ps": 59, "percent_of_heat": 3.7}, {"branch": 2, "at": "q = (0, 1/7, 0)", "equivalent_wavevectors": 2, "frequency_cm-1": 40, "speed_km_per_s": 5.2, "lifetime_ps": 150, "percent_of_heat": 3.7}, {"branch": 3, "at": "q = (1/7, 0, 0)", "equivalent_wavevectors": 2, "frequency_cm-1": 79, "speed_km_per_s": 8.1, "lifetime_ps": 44, "percent_of_heat": 3.4}, {"branch": 1, "at": "q = (0, 1/7, 0)", "equivalent_wavevectors": 2, "frequency_cm-1": 38, "speed_km_per_s": 4.9, "lifetime_ps": 150, "percent_of_heat": 3.3}], "heat_capacity_weighted_anharmonic_linewidth_percent_of_frequency": 1.6, "cubic_forces_at_classical_thermal_displacements_percent_of_harmonic": 17, "four_phonon_percent_of_heat_carrying_phonons_scattering": 7, "tunnelling_percent_of_conductivity": 2}, "ground_state": {"method": "r²SCAN", "program": "dft", "energy_above_hull_meV_per_atom": 0, "magnetic_order": "none"}, "notes_on_the_results": {"notes": ["The conductivity would be 8% higher without four-phonon scattering, and unchanged in the relaxation-time approximation.", "Our own correction for the longest sound waves, which phono3py's mesh samples poorly, gives 23% of the conductivity.", "A separate calculation of its harmonic spectrum, by frozen waves, found no imaginary mode at its own wavevectors."]}, "run_times": {"this_property": ["Drawing of randomly displaced supercells: 2 s on 4 vCPUs (Intel Xeon).", "r²SCAN single point, 58 runs: from 7 s (64 atoms, 2×2×2 k-mesh) to 32 s (80 atoms, 2×2×2 k-mesh) on 16 vCPUs, summing to 11 min.", "r²SCAN single point, 32 runs: from 11 s (48 atoms, 2×2×2 k-mesh) to 60 s (64 atoms, 6 k-points) on 4 vCPUs, summing to 11 min.", "r²SCAN DFPT permittivity and Born charges with their ground state (16 atoms, 72 k-points, 288-point k-mesh for the field's response in a reduced basis): 98 s on 16 vCPUs (Intel Xeon).", "phono3py and FourPhonon, phonon Boltzmann transport with three-phonon scattering and randomly sampled four-phonon processes, after a fit of force constants to given forces (16 atoms, 441 three-phonon q-points): 2.9 min on 16 vCPUs (Intel Xeon).", "Together these used 5.0 vCPU-hours."]}}